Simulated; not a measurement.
{"formula": "Cd2P3Cl", "space_group": "C2/c", "property": "Seebeck coefficient against doping and temperature", "of": {"carriers": "electrons"}, "method": {"name": "Boltzmann equation at a constant relaxation time, on HSE06's bands with spin–orbit coupling, as our own script fitted them to its levels and r²SCAN's", "program": "The DFT code and BoltzTraP2 26.3.1", "known_error": "In our only tests with gaps over 1 eV in r²SCAN, on three oxides and TiCoSb, whose gaps reach 2.2 eV, it fell short of all 14 measured coefficients, typically by a third."}, "notes": ["BoltzTraP2 interpolated the bands from 377 k-points that symmetry leaves distinct, and misses further points near the edges by about 1 meV.", "Each mass is that of one parabolic band with as many electrons and the same conductivity or Seebeck coefficient.", "The values without an axis are for grains of all orientations side by side. In so low a symmetry the axes are the conductivity's principal ones, which are found anew at each doping and temperature.", "While one sign of carrier conducts, the coefficient depends on how the relaxation time changes with energy, and not on its length. The second set of values has scattering in proportion to the density of states, which in doped crystals missed measurements by more, nearly always falling short, and sometimes had the wrong sign.", "The highest power factor is sought among the dopings of 10¹⁷ to 10²¹ per cm³ that give the coefficient the carriers' own sign, and leave the Fermi level within 0.5 eV of the gap.", "Doping only moves the Fermi level in the static crystal's bands, which is crude at 10²¹ per cm³. Phonon drag and polarons are left out, and whether the crystal can be so doped or so heated isn't calculated.", "The remaining notes are on the crystal's structure and ground state.", "The gap in r²SCAN is typically 20 to 30% too narrow, by our tests."], "caution": "Some of these results are doubtful; see the notes after them.", "structure": {"cell": {"a": 8.027, "b": 9.055, "c": 7.6, "beta": 100.58}, "sites": [["Cd", "8f", 0.2433, 0.1514, 0.2868], ["P", "4e", 0, 0.8038, 0.25], ["P", "8f", 0.1159, 0.0463, 0.9653], ["Cl", "4e", 0, 0.3636, 0.25]], "relaxed_in": "r²SCAN", "starting_structure": "a calculated one from the Materials Project"}, "values": {"net_doping_per_cm3": [1e+18, 1e+19, 1e+20, 1e+21], "seebeck_coefficient_microvolt_per_K": {"300 K": [-424, -232, -82, -16], "600 K": [-519, -323, -146, -34], "900 K": [-575, -378, -191, -53]}, "seebeck_coefficient_with_scattering_by_density_of_states_microvolt_per_K": {"300 K": [-370, -183, -45, 4], "600 K": [-460, -265, -94, 6], "900 K": [-513, -317, -134, 1]}, "seebeck_coefficient_by_axis_microvolt_per_K": {"best conducting": {"300 K": [-424, -232, -82, -20], "600 K": [-519, -323, -147, -39], "900 K": [-574, -377, -192, -58]}, "second": {"300 K": [-427, -235, -86, -9], "600 K": [-525, -330, -153, -21], "900 K": [-583, -386, -198, -40]}, "third": {"300 K": [-420, -228, -75, -21], "600 K": [-508, -312, -134, -45], "900 K": [-563, -366, -180, -66]}}, "conductivity_over_relaxation_time_1e18_per_ohm_m_s": {"300 K": [0.076, 0.75, 6.9, 45], "600 K": [0.07, 0.7, 6.5, 43], "900 K": [0.064, 0.64, 6.1, 41]}, "conductivity_over_relaxation_time_by_axis_1e18_per_ohm_m_s": {"best conducting": {"300 K": [0.093, 0.93, 8.5, 61], "600 K": [0.087, 0.86, 8.1, 59], "900 K": [0.08, 0.79, 7.5, 55]}, "second": {"300 K": [0.077, 0.77, 7.3, 48], "600 K": [0.074, 0.74, 7.2, 46], "900 K": [0.071, 0.7, 6.8, 43]}, "third": {"300 K": [0.056, 0.55, 4.8, 25], "600 K": [0.049, 0.49, 4.4, 25], "900 K": [0.043, 0.43, 3.9, 24]}}, "undoped_seebeck_coefficient_microvolt_per_K": {"900 K": -390}, "undoped_seebeck_coefficient_with_scattering_by_density_of_states_microvolt_per_K": {"900 K": -737}, "undoped_seebeck_coefficient_by_axis_microvolt_per_K": {"best conducting": {"900 K": -214}, "second": {"900 K": -674}, "third": {"900 K": -281}}, "undoped_conductivity_over_relaxation_time_1e18_per_ohm_m_s": {"900 K": 4.6e-05}, "undoped_conductivity_over_relaxation_time_by_axis_1e18_per_ohm_m_s": {"best conducting": {"900 K": 5.8e-05}, "second": {"900 K": 4.8e-05}, "third": {"900 K": 3.3e-05}}, "undoped_carriers_of_each_sign_per_cm3": {"900 K": 480000000000000.0}, "fermi_level_above_the_conduction_band_bottom_eV": {"300 K": [-0.06, 0.0, 0.12, 0.47], "600 K": [-0.18, -0.06, 0.1, 0.46], "900 K": [-0.33, -0.15, 0.06, 0.44]}, "conductivity_mass_in_electron_masses": {"300 K": [0.37, 0.38, 0.41, 0.63], "600 K": [0.4, 0.4, 0.43, 0.65], "900 K": [0.44, 0.44, 0.46, 0.69]}, "seebeck_mass_in_electron_masses": {"300 K": [0.58, 0.58, 0.61, 0.54], "600 K": [0.61, 0.61, 0.63, 0.57], "900 K": [0.63, 0.63, 0.64, 0.6]}, "highest_power_factor_over_relaxation_time_1e10_W_per_m_K2_s": {"300 K": 5.0, "600 K": 14, "900 K": 24}, "doping_at_that_power_factor_per_cm3": {"300 K": 4e+19, "600 K": 1e+20, "900 K": 2e+20}, "seebeck_coefficient_at_that_power_factor_microvolt_per_K": {"300 K": -132, "600 K": -134, "900 K": -150}, "gap_of_these_bands_eV": 1.9}, "ground_state": {"method": "r²SCAN", "program": "dft", "energy_above_hull_meV_per_atom": 2, "magnetic_order": "none"}, "notes_on_the_results": {"notes": ["The bands are r²SCAN's, corrected by a fit to HSE06's own levels at 38 k-points. Near the edges the fit misses a point that is left out of it by about 2 meV, on average.", "The bands have a gap of 1.90 eV, against a gap of 1.48 eV in r²SCAN with spin–orbit coupling.", "Within 0.3 eV of their bottom, the conduction bands have minima at a point near k = (0, 0.57, 0) (2 valleys). Here k is in the reciprocal axes of the conventional cell. Valleys with a barrier of under 15 meV between them count as one.", "The undoped values hang on the gap, and the coefficient above all on the assumption that electrons and holes have the same relaxation time. At 900 K they hold only for a perfect crystal, since a real one's defects can outnumber so few carriers. At 900 K the coefficient can be tens of μV/K off, since the sums count no state over 18 kT from the Fermi level. At 300 and 600 K the gap is too wide for the sums to give them."]}, "run_times": {"this_property": ["r²SCAN+SOC single point with band energies, 7 runs (12 atoms, 36 k-points): from 5 s (bands at 8 k-points) to 37 s (bands at 91 k-points) on 16 vCPUs, summing to 2.5 min.", "Gaussian-process model of a hybrid's correction to the bands, 3 runs: 1 to 2 s each on 4 vCPUs (AMD EPYC), summing to 4 s.", "HSE06+SOC single point with band energies, 2 runs (12 atoms, 18 k-points, light settings): 1.9 min (bands at 12 k-points) and 2.7 min (bands at 18 k-points) on 16 vCPUs (Intel Xeon).", "BoltzTraP2, band interpolation and Boltzmann transport (12 atoms, 6 bands, 377 irreducible k-points): 4 s on 4 vCPUs (AMD EPYC).", "BoltzTraP2, band interpolation and search for valleys (12 atoms, 6 bands, 377 irreducible k-points): 2 s on 4 vCPUs (AMD EPYC).", "Together these used 1.9 vCPU-hours."]}}